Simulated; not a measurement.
{"formula": "Cd3BeS4", "space_group": "I-42m", "property": "point defect", "of": {"defect": "N on S's site"}, "method": {"name": "HSE06 supercell at one k-point, with the atoms held where r²SCAN left them after a search in PBEsol, and corrected for its size", "program": "VASP 6.6.1, with our DFT code for the band gap and the permittivities, and pydefect 0.10.1 for the correction"}, "notes": ["Charges from +3 to −1 were calculated, in a supercell of 48 atoms whose images lie 10.5 Å apart. There, at one mean-value k-point, away from Γ, VASP relaxed 17 defect structures with PBEsol, and then, with r²SCAN, the best at each charge that the defect held. A relaxation stops, often at its first step in the second functional, once it is predicted to gain under 4 meV more in the first or 8 meV in the second, and that gain is counted. One that runs out of steps may have up to 50 meV left. The size correction (after Kumagai and Oba) uses a static permittivity of 8.9 to 9.2 by axis.", "VASP then ran HSE06 on six of the defect's structures and on the perfect cell, with the atoms held. Those are the states that were stable in r²SCAN or might become so, and the hybrid hasn't tested any other charge. The valence-band top is the perfect cell's highest level, moved by r²SCAN's step from its k-point to the true top, and the gap of 2.7 eV is HSE06's by our DFT code.", "Only the nearest neighbours are listed, so longer bonds may be left out.", "The remaining notes are on the crystal's structure and ground state.", "The gap in r²SCAN is typically 20 to 30% too narrow, by our tests."], "caution": "Some of these results are doubtful; see the notes after them.", "values": {"host_band_gap_eV": 2.71, "stable_charges": [2, 1, -1], "transition_levels": [{"charges": "+2/+1", "above_valence_band_eV": 0.22, "below_conduction_band_eV": 2.48}, {"charges": "+1/-1", "above_valence_band_eV": 1.01, "below_conduction_band_eV": 1.7}]}, "structure": {"cell": {"a": 5.634, "c": 11.119}, "sites": [["Cd", "2a", 0, 0, 0], ["Cd", "4d", 0, 0.5, 0.25], ["Be", "2b", 0, 0, 0.5], ["S", "8i", 0.2186, 0.2186, 0.3887]], "relaxed_in": "r²SCAN", "starting_structure": "a calculated one from the Alexandria database"}, "ground_state": {"method": "r²SCAN", "program": "our DFT code", "energy_above_hull_meV_per_atom": 32, "magnetic_order": "none"}, "notes_on_the_results": {"notes": ["As the Fermi level rises through the gap, the defect's charge goes from +2 to +1, then −1. (+2/+1) lies 0.22 eV above the valence-band top and 2.48 eV below the conduction-band bottom. (+1/−1) lies 1.01 eV above the valence-band top and 1.70 eV below the conduction-band bottom. It takes more than one electron at once (negative U), and there the charge 0 lies 0.41 eV higher.", "Counting from the valence-band top, the study from r²SCAN's energies, in the same gap, has (+2/+1) at 0.27 eV; (+1/−1) at 0.84 eV.", "At a charge of −1, it has 1 Be at 1.63 Å and 3 Cd at 2.20 Å, where S had 1 Be at 2.14 Å and 3 Cd at 2.53 to 2.56 Å. At a charge of +1, it has 1 Be at 1.66 Å, 1 S at 1.79 Å and 2 Cd at 2.26 Å, where S had 1 Be at 2.14 Å and 3 Cd at 2.53 to 2.56 Å (of which 1 Cd is now 4.13 Å away), and lies 1.0 Å off the site, and one S atom has moved 0.9 Å towards the defect's site. At a charge of +2, with one unpaired electron and 75% of the atoms' spin on one N and one S, it has 1 Be at 1.69 Å, 1 S at 1.69 Å and 2 Cd at 2.39 to 2.45 Å, where S had 1 Be at 2.14 Å and 3 Cd at 2.53 to 2.56 Å (of which 1 Cd is now 4.19 Å away), and lies 1.0 Å off the site, and one S atom has moved 0.9 Å towards the defect's site.", "At a charge of +3, HSE06 leaves a force of 1.1 eV/Å, net of any in the perfect cell, on an atom of a localised state that misses being stable by 0.48 eV, so that state might gain up to some tenths of an eV by relaxing.", "That near the valence-band top, and at so high a charge, (+2/+1) may not lie in the gap at all, given the error of the correction for the cell's size.", "HSE06 often makes so wide a gap too narrow, by a few tenths of an eV or, in the widest, by over 2 eV, so levels may lie further from one edge or both than is given, and one just inside the true gap may be missed."], "on_the_method": {"known_error": "Only two deep acceptors' levels were checked, which were 0.06 and 0.13 eV deeper than measured."}}, "run_times": {"this_property": ["Our DFT code, r²SCAN single point (8 atoms, 75 k-points): 5 s on 4 vCPUs (AMD EPYC 9R45).", "Our DFT code, HSE06 single point with band energies (8 atoms, 75 k-points, bands at 2 k-points): 43 s on 16 vCPUs (Intel Xeon).", "Our DFT code, r²SCAN single point with band energies (8 atoms, 5×5×5 k-mesh, bands at 4 k-points): 8 s on 4 vCPUs (Intel Xeon Platinum 8175M).", "Our DFT code, r²SCAN DFPT Γ-point phonons, permittivity and Born charges with their ground state (8 atoms, 5×5×5 k-mesh, further k-points of its own for the field's response): 28 s on 16 vCPUs (AMD EPYC).", "pydefect, finite-size charge corrections, 29 runs: 2 to 4 s each on 4 vCPUs, summing to 73 s.", "Its runs, timed or not, include those on the perfect crystal, and the semilocal search for the defect's structures."]}}